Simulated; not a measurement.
{"formula": "C21H14O2Se", "space_group": "P1", "property": "refractive index and optical absorption", "method": {"name": "r²SCAN+rVV10 by independent particles, moved to HSE06's gap, without excitons, local fields, phonons or spin–orbit coupling", "program": "dft", "known_error": "In our tests on three crystals of molecules or rare-gas atoms the refractive index was 6 to 9% too high, partly because their relaxed cells are denser than the measured ones."}, "notes": ["Local fields, which are strong in a molecule or a molecular ion, would lower the index most along its bonds, and can halve the birefringence, though they hardly changed a carbonate's.", "The onsets rest on HSE06's gap, which is too narrow in such crystals, and leave out excitons, which lower a real edge and so take back much of that error, or reverse it. In our two tests, that gap lay 0.3 and 0.4 eV above the measured edge of absorption.", "Coordinates of k are in the reciprocal axes of the conventional cell.", "The remaining notes are on the crystal's structure and ground state.", "In a crystal of molecules, the gap in r²SCAN+rVV10 was typically 35 to 45% narrower than by G₀W₀ in our tests."], "structure": {"cell": {"a": 5.898, "b": 8.062, "c": 8.424, "alpha": 91.93, "beta": 102.63, "gamma": 95.43}, "sites": [["C", "1a", 0, 0, 0], ["C", "1a", 0.0289, 0.7687, 0.5724], ["C", "1a", 0.0262, 0.5752, 0.3469], ["C", "1a", 0.076, 0.8432, 0.011], ["C", "1a", 0.145, 0.1363, 0.0859], ["C", "1a", 0.2333, 0.712, 0.6575], ["C", "1a", 0.2311, 0.5196, 0.4327], ["C", "1a", 0.2946, 0.8211, 0.1087], ["C", "1a", 0.3383, 0.5904, 0.5867], ["C", "1a", 0.3604, 0.1156, 0.1833], ["C", "1a", 0.373, 0.6563, 0.1135], ["C", "1a", 0.4398, 0.957, 0.199], ["C", "1a", 0.4438, 0.1475, 0.7394], ["C", "1a", 0.5315, 0.0937, 0.6081], ["C", "1a", 0.5627, 0.2785, 0.8459], ["C", "1a", 0.6591, 0.9263, 0.3039], ["C", "1a", 0.7199, 0.7675, 0.3145], ["C", "1a", 0.7405, 0.1726, 0.5832], ["C", "1a", 0.7723, 0.3555, 0.8206], ["C", "1a", 0.8622, 0.3037, 0.6901], ["C", "1a", 0.9273, 0.7045, 0.4135], ["H", "1a", 0.0898, 0.2604, 0.0748], ["H", "1a", 0.3117, 0.7635, 0.7796], ["H", "1a", 0.3084, 0.4216, 0.3786], ["H", "1a", 0.28, 0.0866, 0.7577], ["H", "1a", 0.4719, 0.2225, 0.2477], ["H", "1a", 0.4995, 0.5479, 0.6524], ["H", "1a", 0.4361, -0.0084, 0.5264], ["H", "1a", 0.4913, 0.3221, 0.9458], ["H", "1a", 0.8704, 0.4561, 0.9033], ["H", "1a", 0.8311, 0.0187, 0.9248], ["H", "1a", 0.9469, 0.862, 0.629], ["H", "1a", 0.945, 0.5209, 0.2262], ["H", "1a", 0.9709, 0.7353, 0.9436], ["H", "1a", 1.0262, 0.3648, 0.6727], ["O", "1a", 0.2724, 0.5316, 0.0353], ["O", "1a", 0.5832, 0.6395, 0.2177], ["Se", "1a", 0.8759, 0.1117, 0.4047]], "relaxed_in": "r²SCAN+rVV10", "starting_structure": "a measured one from the Crystallography Open Database"}, "values": {"refractive_index_at_long_wavelengths": 1.91, "electronic_permittivity": 3.64, "refractive_index_at_589_nm": 2.0, "refractive_index_at_589_nm_by_polarisation": {"at 39° from c": 1.74, "at 51° from c": 2.07, "at 42° from a": 2.17}, "birefringence_at_long_wavelengths": 0.332, "birefringence_at_589_nm": 0.428, "abbe_number": 11, "onset_of_direct_absorption_at_1_per_μm_eV": 3.13, "onset_above_band_gap_eV": 0.03, "onset_of_direct_absorption_at_10_per_μm_eV": 3.67, "direct_absorption_at_589_nm_per_μm": 0, "efficiency_of_an_ideal_solar_cell_0.5_μm_thick_by_direct_absorption_percent": 3.0}, "ground_state": {"method": "r²SCAN+rVV10", "program": "dft", "energy_above_hull_meV_per_atom": 212, "magnetic_order": "none"}, "notes_on_the_results": {"notes": ["Every transition is moved up by 0.70 eV, which makes the least direct gap 3.13 eV, as in HSE06. The band gap in HSE06 is 3.10 eV, and without phonons nothing is absorbed between the two.", "The transition across r²SCAN+rVV10's least direct gap, at the zone-boundary point k = (0.5, 0, −0.5), is weak: its Kane energy 2|p|²/m is 0.26 eV, as a mean over polarisations. The first transition at that point whose mean Kane energy is 1 eV or more lies 0.82 eV higher.", "The polarisations' onsets lie close together: their spread, from where one reaches 1 per μm to where all do, is 0.06 eV.", "Up to 10 eV, the mean ε₂, smoothed by 0.1 eV, has 5 peaks, of which the lowest in energy and the most prominent are 0.68 at 3.2 eV, 4.3 at 4.1 eV, 3.9 at 5.0 eV and 3.9 at 6.3 eV.", "Sunlight (AM1.5G) offers 1.3 mA/cm² above the band gap of 3.10 eV, of which a film 500 nm thick on a mirror, with no reflection at its front, absorbs 1.2. With only the radiative loss of a perfect absorber with that gap, a film's efficiency would be 3.0%.", "The remaining notes are on the crystal's structure and ground state.", "Its volume ends 7% smaller than in the measured structure from which it began. The calculation leaves out thermal and zero-point expansion."]}, "run_times": {"this_property": ["HSE06 single point with band energies (38 atoms, 32 k-points, bands at 4 k-points): 28 s on 32 vCPUs (AMD EPYC).", "r²SCAN+rVV10 single point with independent-particle optics (38 atoms, 45 k-points, 157 bands, k·p interpolation between the k-points): 51 s on 16 vCPUs (AMD EPYC).", "r²SCAN+rVV10 single point with independent-particle optics (38 atoms, 45 k-points, 1 k-point for the optics, 50 empty bands): 44 s on 16 vCPUs (Intel Xeon).", "Together these used 40 vCPU-minutes."]}}